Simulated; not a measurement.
{"formula": "YCo4B4", "space_group": "P4_2/nmc", "property": "plasma frequency and Fermi velocity", "method": {"name": "r²SCAN", "program": "The DFT code and BoltzTraP2 26.3.1", "known_error": "In our tests on 28 metals, its plasma frequencies missed the measured ones by 13% in the median and were mostly too high, most of all in the magnets Fe and FeSn, at 1.7 and 2.6 times the measured."}, "notes": ["BoltzTraP2 interpolated the bands from 1190 irreducible k-points. The sums over the Fermi surface are at 300 K, without spin–orbit coupling, averaged over magnetic domains. The plasma frequency is Drude's, unscreened. All electrons are taken to have one mean free path λ, which isn't calculated. Correlations that make electrons heavier are left out.", "These are the figures of the magnetic order that is given, and can change much with that order.", "The remaining notes are on the crystal's structure and ground state.", "A real form can lie above another if it is made at high pressure or temperature. DFT can also misrank two forms, as r²SCAN puts rutile above anatase, and hcp Co above bcc.", "r²SCAN puts the magnetic metals Cr, Fe and Co too low in energy beside many of their compounds, so one that has been made can seem unstable, most of all where that element is among its competing phases.", "r²SCAN can give a metal moments that are too large, or that the real one lacks, and can choose the wrong order."], "caution": "The crystal's structure or ground state is in some doubt; see the notes after the results.", "values": {"plasma_frequency_eV": 2.17, "rms_fermi_velocity_1e5_m_per_s": 2.13, "resistivity_times_mean_free_path_1e-16_ohm_m2": 25.0, "lowest_plasma_frequency_eV": 1.38, "highest_plasma_frequency_eV": 2.47, "resistivity_times_mean_free_path_along_best_axis_1e-16_ohm_m2": 20.1, "resistivity_times_mean_free_path_along_worst_axis_1e-16_ohm_m2": 48.3}, "structure": {"origin_choice": 2, "cell": {"a": 4.995, "c": 6.929}, "sites": [["Y", "2a", 0.75, 0.25, 0.75], ["Co", "8g", 0.25, 0.5044, 0.6157], ["B", "8g", 0.25, 0.0743, 0.9099]], "relaxed_in": "r²SCAN", "starting_structure": "a calculated one from the Materials Project"}, "ground_state": {"method": "r²SCAN", "program": "dft", "energy_above_hull_meV_per_atom": 17, "magnetic_order": "antiferromagnetic", "kind_of_order_is_decided_in_this_method": false}, "notes_on_the_results": {"notes": ["The plasma frequency is 2.47 eV in the ab plane and 1.38 along c, with a root mean square of 2.17.", "The resistivity times λ is 20.1 × 10⁻¹⁶ Ω m² in the ab plane and 48.3 along c, with a harmonic mean of 25.0.", "The remaining notes are on the crystal's structure and ground state.", "The crystal lies 17 meV per atom above another structure of this formula, one built by analogy with a form of SmCo₄B₄, in space group P4_2/n.", "The magnetic order is undecided, since the lowest states are too close to rank with confidence.", "In its magnetic order, a distortion strains the crystal by up to 0.5% and shifts atoms by up to 0.04 Å, which is averaged out in the structure that is given."]}, "run_times": {"this_property": ["r²SCAN single point with band energies, 15 runs (36 atoms, 256 k-points, spin-polarised): from 2.9 min (bands at 72 k-points) to 4.1 min (bands at 240 k-points) on 16 vCPUs (AMD EPYC), summing to 53 min.", "BoltzTraP2, band interpolation and Boltzmann transport, 4 runs (36 atoms, 22 bands): from 3 s (72 irreducible k-points) to 17 s (1,190 irreducible k-points) on 4 vCPUs, summing to 29 s.", "Together these used 14 vCPU-hours."]}}